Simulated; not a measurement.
{"formula": "SrRuO3", "space_group": "P6_3mc", "property": "a calculation that gave no result", "of": {"calculation": "the electrons' response", "settings": {"functional": "hse06"}}, "method": {"name": "the electrons' response in HSE06, for the crystal as relaxed in r²SCAN", "program": "dft"}, "notes": ["The remaining notes are on the crystal's structure and ground state.", "r²SCAN can choose the wrong magnetic order, or give one to a crystal that really has none."], "caution": "The crystal's structure or ground state is in some doubt; see the notes after the results.", "structure": {"cell": {"a": 5.564, "c": 5.112}, "sites": [["Sr", "2b", "1/3", "2/3", 0], ["Ru", "2a", 0, 0, 0.1319], ["O", "6c", 0.1584, 0.8416, 0.3783]], "relaxed_in": "r²SCAN", "starting_structure": "a calculated one from the Alexandria database"}, "ground_state": {"method": "r²SCAN", "program": "dft", "energy_above_hull_meV_per_atom": 95, "magnetic_order": "antiferromagnetic"}, "notes_on_the_results": {"notes": ["The electrons, or their response, did not reach self-consistency.", "The remaining notes are on the crystal's structure and ground state.", "The crystal lies 95 meV per atom above another structure of this formula, one from the Materials Project in space group Pnma.", "The pattern of the opposed spins is in doubt, since the order that was lowest in rougher runs seems to lack a change of structure by which the ground state gained.", "In its magnetic order, a distortion shifts atoms by up to 0.07 Å, which is averaged out in the structure that is given.", "Without a U, the gap in r²SCAN of a compound with moments on an open d shell can be several times too narrow.", "The ground state leaves out spin–orbit coupling, which is strong on Ru, and can change or remove the moments, and with them the order and any gap."]}, "run_times": {"this_calculation": ["HSE06 single point (20 atoms, 36 k-points, spin-polarised): 35 s on 16 vCPUs (AMD EPYC).", "HSE06 DFPT permittivity and Born charges with their ground state, stopped by an error, 2 runs (20 atoms, 36 k-points, spin-polarised): 7.3 to 15 min each on 32 vCPUs (Intel Xeon).", "Together these used 12 vCPU-hours."]}}